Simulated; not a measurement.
{"formula": "C10H12N2O6S2", "space_group": "P2_1/c", "property": "band gap", "method": {"name": "HSE06, without phonons or spin–orbit coupling, but for the values that name the coupling", "program": "dft", "known_error": ""}, "notes": ["Coordinates of k are in the reciprocal axes of the conventional cell."], "values": {"band_gap_eV": 3.59, "gap_type": "direct", "valence_top_at": "zone-boundary point k = (0.5, 0, 0)", "conduction_bottom_at": "zone-boundary point k = (0.5, 0, 0)", "least_direct_gap_eV": 3.59, "band_gap_with_spin_orbit_eV": 3.59}, "structure": {"cell": {"a": 10.798, "b": 7.499, "c": 7.164, "beta": 93.81}, "sites": [["C", "4e", -0.008, 0.1178, 0.3282], ["C", "4e", 0.0632, 0.0151, 0.0343], ["C", "4e", 0.0874, 0.0825, 0.2173], ["C", "4e", 0.1318, 0.5875, 0.2357], ["C", "4e", 0.1588, 0.5227, 0.4127], ["H", "4e", 0.0118, 0.1675, 0.4683], ["H", "4e", 0.1819, 0.1086, 0.2702], ["H", "4e", 0.2059, 0.6171, 0.1463], ["H", "4e", 0.4217, 0.6216, 0.0909], ["H", "4e", 0.4219, 0.5872, 0.8525], ["H", "4e", 0.4515, 0.1804, 0.5263], ["O", "4e", 0.3292, 0.1991, 0.0399], ["O", "4e", 0.3404, 0.6093, 0.6488], ["O", "4e", 0.3907, 0.5394, 0.332], ["N", "4e", 0.4748, 0.5876, 0.9815], ["S", "4e", 0.3173, 0.0103, 0.9871]], "relaxed_in": "r²SCAN+rVV10", "starting_structure": "a measured one from the Crystallography Open Database"}, "ground_state": {"method": "r²SCAN+rVV10", "program": "dft", "energy_above_hull_meV_per_atom": 211, "band_gap_eV": 2.95, "magnetic_order": "none"}, "notes_on_the_results": {"notes": ["The conduction bands are as low at Γ, to within 0.01 eV.", "Spin–orbit coupling doesn't change the gap in r²SCAN on this structure, and so is taken not to change HSE06's."]}, "run_times": {"this_property": ["HSE06 single point with band energies (64 atoms, 24 k-points, bands at 4 k-points): 49 s on 32 vCPUs (Intel Xeon).", "r²SCAN single point, 2 runs (64 atoms): 5 s (24 k-points) and 24 s (72 k-points) on 16 vCPUs.", "r²SCAN single point with band energies, 2 runs (64 atoms, 24 k-points): 10 s (bands at 22 k-points) and 42 s (bands at 69 k-points) on 16 vCPUs.", "r²SCAN+SOC single point with band energies (64 atoms, 24 k-points, with a search for the band edges over many further k-points): 35 s on 16 vCPUs (Intel Xeon).", "Together these used 57 vCPU-minutes.", "Of these, the runs added for a study of the band edges with spin–orbit coupling (methods run: r²SCAN, r²SCAN+SOC) used 31 vCPU-minutes.", "A calculation may also rest on runs that weren't added for it."]}}